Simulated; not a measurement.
{"formula": "SrPdP", "space_group": "P6_3/mmc", "property": "plasma frequency and Fermi velocity", "method": {"name": "r²SCAN", "program": "The DFT code and BoltzTraP2 26.3.1", "known_error": "In our tests on 28 metals, its plasma frequencies missed the measured ones by 13% in the median and were mostly too high, most of all in the magnets Fe and FeSn, at 1.7 and 2.6 times the measured."}, "notes": ["BoltzTraP2 interpolated the bands from 768 irreducible k-points. The sums over the Fermi surface are at 300 K, without spin–orbit coupling. The plasma frequency is Drude's, unscreened. All electrons are taken to have one mean free path λ, which isn't calculated. Correlations that make electrons heavier are left out."], "values": {"plasma_frequency_eV": 4.8, "rms_fermi_velocity_1e5_m_per_s": 6.44, "resistivity_times_mean_free_path_1e-16_ohm_m2": 16.9, "lowest_plasma_frequency_eV": 0.87, "highest_plasma_frequency_eV": 5.85, "resistivity_times_mean_free_path_along_best_axis_1e-16_ohm_m2": 11.6, "resistivity_times_mean_free_path_along_worst_axis_1e-16_ohm_m2": 160}, "structure": {"cell": {"a": 4.135, "c": 8.932}, "sites": [["Sr", "2a", 0, 0, 0], ["Pd", "2c", "1/3", "2/3", 0.25], ["P", "2d", "1/3", "2/3", 0.75]], "relaxed_in": "r²SCAN", "starting_structure": "a calculated one from the Materials Cloud three-dimensional crystals database, as copied in the data set Massive Atomic Diversity"}, "ground_state": {"method": "r²SCAN", "program": "dft", "energy_above_hull_meV_per_atom": 0, "magnetic_order": "none"}, "notes_on_the_results": {"notes": ["The plasma frequency is 5.85 eV in the ab plane and 0.87 along c, with a root mean square of 4.80.", "The resistivity times λ is 11.6 × 10⁻¹⁶ Ω m² in the ab plane and 160 along c, with a harmonic mean of 16.9."]}, "run_times": {"this_property": ["r²SCAN single point with band energies, 2 runs (6 atoms, 500 k-points): 5 s (bands at 64 k-points) and 7 s (bands at 150 k-points) on 4 vCPUs (AMD EPYC).", "r²SCAN single point with band energies, 5 runs (6 atoms, 500 k-points): from 6 s (bands at 312 k-points) to 22 s (bands at 768 k-points) on 16 vCPUs, summing to 48 s.", "BoltzTraP2, band interpolation and Boltzmann transport, 4 runs (6 atoms, 4 bands): from 6 s (312 irreducible k-points) to 8 s (768 irreducible k-points) on 4 vCPUs (Intel Xeon), summing to 28 s.", "Together these used 15 vCPU-minutes."]}}